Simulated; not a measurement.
{"title": "As in place of N, by its depth in H-covered AlN(0001)", "sort": "surface segregation", "process": "epitaxy on AlN from the vapour, or its doping, pretreatment or contamination", "equation": "As (deep) + N (shallow) → As (shallow) + N (deep)", "surface": "H-covered AlN(0001): the face that ends in Al. Three top atoms in four bear H.", "series": [{"series": "surface segregation, as the crystal changes (dopant: As; its sublattice: anion sites; face: (0001); cover: H; with one top atom in four uncovered)", "what_changes": "the crystal", "here": "AlN"}, {"series": "surface segregation, as the dopant changes (its sublattice: anion sites; crystal: AlN; face: (0001); cover: H; with one top atom in four uncovered)", "what_changes": "the dopant", "here": "As"}, {"series": "surface segregation, as the face changes (dopant: As; its sublattice: anion sites; crystal: AlN; cover: H)", "what_changes": "the face", "here": "(0001), with one top atom in four uncovered"}], "method": {"slab": "The slab has 10 atomic layers, and was built at the bulk's r²SCAN+rVV10 lattice constants. Its lowest two layers are held, as is the underside's ending of H on three dangling bonds in four and BF₃ on the fourth. The top's reconstruction and cover were chosen, and weren't tested against others. The dopant was relaxed from the lattice's sites. No other form, such as an interstitial, was searched for. For this record DFT relaxed all but the 45 held atoms of the slab's 150 (Al₆₀B₃AsN₅₉H₁₈F₉), in a periodic cell of 10.75 by 10.75 Å at 120° (1.00 nm²) that is 27.5 Å high. Any DFT that went into making the slab beforehand, as for its lattice constants, was done in our DFT code, another plane-wave PAW code.", "dft": "Plane-wave PAW DFT in VASP 6.6.1, with a cutoff of 500 eV, a 2×2 mesh of k-points shifted from Γ by 0.5 and 0.5 of a step, Gaussian smearing of 0.02 eV and a dipole correction. The PAW datasets are VASP's Al, As_d, B_GW, F_GW_new, H_GW and N_GW_new, whose projectors are applied in real space on slabs. Structures were converged on r²SCAN+rVV10's own forces, to 0.03 eV/Å unless a doubt says otherwise, by our optimiser, in which a learned potential only chooses the next point. Each energy is then a single point from a fresh start, with its total moment held at a whole number. Where a closed shell on a slab had orbitals that polarise easily, or a narrow gap, a start with opposed moments was tried too, and a triplet if that won, if the gap was narrow or, in r²SCAN+rVV10, if one atom had filled and empty levels close together. A molecule with a small gap was tried at other total moments. Other methods began from r²SCAN+rVV10's moments, and on a slab kept an open shell's total. The lowest state is given, and that search can miss a lower one. The values in HSE06-D3(BJ), rev-vdW-DF2 and RPBE are such single points on r²SCAN+rVV10's structures, and not those methods' own minima or saddles. RPBE has no dispersion term, so can put a state that dispersion binds, as it does a large adsorbed molecule, far too high. Short launches in RPBE start each run, seed its spins, and print the charges of r²SCAN+rVV10's orbitals, which they then hold still. Their energies and forces, of which VASP can warn, aren't used.", "search": "Each slab was relaxed by DFT from the built lattice, with no search for rebuilt forms, so a lower form may exist."}, "known_errors": ["This sort of step missed our check against measurements. Against 6 measured segregation enthalpies on Si(001) and Ge(001), r²SCAN+rVV10 was off by 0.29 eV on average (53% of their mean size), and too low in 4. On the same structures the error was 0.30 eV (53%) in HSE06-D3(BJ), 0.26 eV (47%) in rev-vdW-DF2, 0.28 eV (51%) in RPBE. Of 9 differences over 0.3 eV between those cases, r²SCAN+rVV10 had the right sign in 8, and was off by 0.39 eV (72%) on average. The references are all one laboratory's, from growth that may not have reached equilibrium, and no compound was checked. These checks, and any counts of repeated searches, are from calculations in our DFT code, another code. On our DFT code's structures for 81 cases, VASP's barriers and energies differed from that code's by a mean 0.016 eV in r²SCAN+rVV10 (1.4% of their mean size), by 0.009 eV or less in HSE06-D3(BJ) and RPBE (under 1%), and by 0.031 eV in rev-vdW-DF2 (3%). In the 38 quickest of 64 cases that were repeated whole, r²SCAN+rVV10's values differed by a median 0.013 eV (1%). But three of those searches ended with another path or site, and had values up to fourfold, or 1.5 eV, apart.", "In our DFT code, a finer k-mesh moved barriers and reaction energies by under 0.01 eV on average (under 1%), and by 0.17 eV at most.", "Segregation energies can depend more on the k-mesh than that average, where the dopant gives a carrier. A dopant can also give its carrier to the surface's own states, and its energy then needn't have levelled off by the deep reference's layer. Those tests were in our DFT code.", "Energies are electronic ones, extrapolated to no smearing, with no zero-point, thermal or entropy terms and no spin–orbit coupling. They hold for this slab and coverage, and the slab's size wasn't varied for this case."], "doubts": ["Some of these results are doubtful; see the notes after them."], "values": [{"quantity": "segregation energy to the second atomic layer", "definition": "The neutral slab's energy with the As atom there, less that with it in the sixth atomic layer, so it's negative where the shallower site is favoured. There is one As atom to 100 Å² of the face, so neither state is the dilute bulk's. Where a layer has several such sites, the lowest counts.", "eV": {"r²SCAN+rVV10": -3.06, "HSE06-D3(BJ)": -2.7, "rev-vdW-DF2": -2.95, "RPBE": -3.15}, "agreement": "The slab's 3 methods with dispersion agree on the sign, and span 0.36 eV, or 12% of r²SCAN+rVV10's value. RPBE, without dispersion, has the same sign as r²SCAN+rVV10."}, {"quantity": "segregation energy to the fourth atomic layer", "definition": "As for the value before, at this site.", "eV": {"r²SCAN+rVV10": -0.61, "HSE06-D3(BJ)": -0.57, "rev-vdW-DF2": -0.58, "RPBE": -0.62}, "agreement": "The slab's 3 methods with dispersion agree on the sign, and span 0.04 eV, or 7% of r²SCAN+rVV10's value. RPBE, without dispersion, has the same sign as r²SCAN+rVV10."}], "notes": ["HSE06-D3(BJ)'s exact exchange is on VASP's coarser grid (PRECFOCK = Fast). "], "states": {"about": "All of these are r²SCAN+rVV10's, unless a key names another method. An atom's number is its place in the cell, and a bonded neighbour is any atom within about 1.3 times the sum of the covalent radii, which at a saddle can be a mere contact. A slab's gap and edges are those of the whole thin slab at its k-points, surface states and underside included, so they aren't the material's own. Those points omit Γ, so they can overstate even the slab's gap, and serve only to compare states. The dipole is the whole cell's, and is positive where its positive end is on top. Bader's charges are from VASP's smooth valence density, in basins that critic2 found, and in tests lay up to 0.23 e from those of our DFT code (about 6% of Si's, and 10% of H's). ", "each": [{"state": "As in the second atomic layer", "formula": "Al₆₀B₃AsN₅₉H₁₈F₉", "forms_relaxed_by_dft": 2, "bonded_neighbours_Å": {"As16": "Al1 2.33, Al6 2.38, Al4 2.38"}, "bader_charges_e": {"As16": -1.91}, "gap_eV": {"r²SCAN+rVV10": 3.02, "HSE06-D3(BJ)": 3.6}, "band_edges_from_the_vacuum_eV": {"r²SCAN+rVV10": {"highest_filled": -7.6, "lowest_empty": -4.58}, "HSE06-D3(BJ)": {"highest_filled": -7.91, "lowest_empty": -4.31}}, "dipole_e_Å": -0.3, "positions_Å": "Al1 3.49 -0.16 18.57; Al4 6.73 1.64 18.83; Al6 3.43 3.54 18.83; As16 4.51 1.61 19.69"}, {"state": "As in the fourth atomic layer", "formula": "Al₆₀B₃AsN₅₉H₁₈F₉", "forms_relaxed_by_dft": 2, "bonded_neighbours_Å": {"As37": "Al28 2.26, Al25 2.26, Al35 2.26, Al49 2.28, Al1 2.59"}, "bader_charges_e": {"As37": -2.27}, "gap_eV": {"r²SCAN+rVV10": 3.63, "HSE06-D3(BJ)": 4.39}, "band_edges_from_the_vacuum_eV": {"r²SCAN+rVV10": {"highest_filled": -8.0, "lowest_empty": -4.37}, "HSE06-D3(BJ)": {"highest_filled": -8.48, "lowest_empty": -4.09}}, "dipole_e_Å": -0.51, "positions_Å": "Al1 3.58 0.00 18.13; Al25 1.44 0.00 16.29; Al28 4.65 1.85 16.28; Al35 4.65 -1.85 16.28; As37 3.58 0.00 15.54; Al49 3.58 0.00 13.27"}, {"state": "As in the sixth atomic layer", "formula": "Al₆₀B₃AsN₅₉H₁₈F₉", "forms_relaxed_by_dft": 2, "bonded_neighbours_Å": {"As64": "Al76 2.23, Al54 2.23, Al49 2.23, Al52 2.23, Al28 2.99"}, "bader_charges_e": {"As64": -2.22}, "gap_eV": {"r²SCAN+rVV10": 3.95, "HSE06-D3(BJ)": 4.73}, "band_edges_from_the_vacuum_eV": {"r²SCAN+rVV10": {"highest_filled": -8.15, "lowest_empty": -4.2}, "HSE06-D3(BJ)": {"highest_filled": -8.64, "lowest_empty": -3.91}}, "dipole_e_Å": -0.46, "positions_Å": "Al28 4.50 1.59 16.06; Al49 3.42 -0.28 13.79; Al52 6.60 1.55 13.75; Al54 3.42 3.38 13.75; As64 4.47 1.54 13.07; Al76 4.48 1.55 10.85"}]}, "notes_on_the_results": {"doubts": ["As DFT relaxed the state “As in the second atomic layer”, Al5–H143 and Al10–H149 formed, and As16–Al28 parted.", "The slab is bonded otherwise in the state “As in the second atomic layer” than in “As in the sixth atomic layer” (Al5–H143 and Al10–H149 formed, and As16–Al28 parted), so the energy between them includes that rebuilding.", "The slab is bonded otherwise in the state “As in the fourth atomic layer” than in “As in the sixth atomic layer” (Al28–N64 parted), so the energy between them includes that rebuilding."]}, "run_times": ["r²SCAN+rVV10 relaxation in VASP, with the learned potential PET-MAD choosing the steps, 6 runs (150 atoms): 827 to 2,037 s each on 32 vCPUs (AMD EPYC, Intel Xeon).", "r²SCAN+rVV10 single point in VASP, after a rough start in RPBE, 6 runs (150 atoms): 386 to 1,151 s each on 32 vCPUs (AMD EPYC, Intel Xeon).", "rev-vdW-DF2 single point in VASP, after a rough start in RPBE, 3 runs (150 atoms): 400 to 1,188 s each on 16 vCPUs (AMD EPYC, Intel Xeon).", "RPBE single point in VASP, after a rough start in RPBE, 3 runs (150 atoms): 364 to 993 s each on 16 vCPUs (AMD EPYC, Intel Xeon).", "HSE06-D3(BJ) single point in VASP, after a rough start in RPBE, 3 runs (150 atoms): 3,730 to 7,665 s each on 32 vCPUs (AMD EPYC)."]}